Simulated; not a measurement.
{"formula": "CaSn2Bi", "space_group": "P4/mmm", "property": "optical response and colour of a metal", "method": {"name": "r²SCAN+rVV10", "program": "dft", "known_error": "In our tests on 21 metals, its reflectance near 633 nm missed the measured one by 4 percentage points in the median, but by 19 to 28 in copper, TiN and AuAl₂, and in an earlier test by 38 in VN."}, "notes": ["The spectrum is that of independent particles, without local fields or spin–orbit coupling. The free electrons' damping isn't calculated, but taken as 0.1 eV. The transitions between bands are smeared by 0.1 eV, and their lifetimes, which would smooth peaks and dips, are left out.", "A reflectance is a flat surface's at normal incidence, and the colour is that of its mirror reflection in daylight. They and ε are means over polarisations. The film is free-standing and has that mean ε, and the sunlight is AM1.5G. The sphere is far smaller than the wavelength, and a value for a range is a mean over photon energy.", "The lowest plasmon is taken as the first energy at which ε₁ rises through zero with an ε₂ under 2, or under 5 if that zero is sharp. The strongest peak of energy loss can lie far higher. Over 8 eV ε₁ often grazes zero, so the plasmon can be many eV wide, and another zero could have counted. Its energy hasn't been tested against measurement."], "structure": {"cell": {"a": 4.678, "c": 5.066}, "sites": [["Ca", "1a", 0, 0, 0], ["Sn", "2e", 0, 0.5, 0.5], ["Bi", "1c", 0.5, 0.5, 0]], "relaxed_in": "r²SCAN+rVV10", "starting_structure": "a calculated one from the Alexandria database"}, "values": {"unscreened_plasma_energy_of_free_electrons_eV": 7.35, "least_unscreened_plasma_energy_over_polarisations_eV": 6.67, "polarisation_of_plasmon_and_onset": "along c", "lowest_plasmon_eV": 12.83, "interband_onset_eV": null, "reflectance_percent": {"450 nm": 73, "550 nm": 79, "633 nm": 80, "650 nm": 80}, "permittivity_at_633_nm": {"ε1": -24, "ε2": 19}, "interband_ε2": {"0.5 eV": 83, "0.75 eV": 70, "1 eV": 59, "1.25 eV": 41, "1.5 eV": 29, "2 eV": 18, "3 eV": 8.0, "5 eV": 5.2}, "plasmonic_quality_−ε1/ε2_at_633_nm": 1.3, "colour_CIELAB": {"L*": 91, "a*": -1, "b*": 4, "C*": 4}, "sunlight_absorbed_by_an_opaque_piece_percent": 20, "daylight_through_a_10_nm_film_percent": 21, "width_of_hyperbolic_range_eV": 0.0, "absorption_of_a_small_sphere_in_water_um2_per_um3": {"400 to 700 nm": 12, "700 to 1350 nm": 2.0}, "mean_interband_ε2_from_800_to_2500_nm": 56}, "ground_state": {"method": "r²SCAN+rVV10", "program": "dft", "energy_above_hull_meV_per_atom": 74, "magnetic_order": "none"}, "notes_on_the_results": {"notes": ["The free electrons' plasma energy is 7.35 eV (6.7 across c and 8.5 along c). The plasmon is given for light polarised along c, where the crystal conducts best. With the transitions between bands, the lowest plasmon lies at 12.83 eV, where that polarisation's ε₁ rises through zero and ε₂, with the free electrons' part, is 0.30.", "Up to 8 eV, the mean ε₂ of the transitions between bands has a local peak of 84 at 0.5 eV. For light polarised along c, the ε₂ of the transitions between bands is already over 1 at 0.3 eV, the lowest energy that is looked at, so no onset is given. A clear window, in which it stays under 1 just above the plasmon, is looked for only where the plasmon lies under 5 eV.", "At 633 nm, depending on the polarisation, it reflects 79% across c and 81% along c, a contrast of 2 points.", "The absorption of a small sphere of it in water has no strong, clear peak between 0.5 and 5 eV, but rises to 101 μm² per μm³ by 5 eV. The sphere's plasmon needs ε₁ near −3.5 and a small ε₂."]}, "run_times": {"this_property": ["r²SCAN+rVV10 single point with independent-particle optics (4 atoms, 588 k-points, 294-point k-mesh for the optics, 65 bands, k·p interpolation between the k-points): 44 s on 4 vCPUs (AMD EPYC)."]}}